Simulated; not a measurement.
{"formula": "SrVF6", "space_group": "P-1", "property": "dielectric response", "method": {"name": "r²SCAN+U (U = 1 eV on V) finite displacements for the vibrations and the Born charges, by forces and Berry phases, and HSE06 perturbation theory for the electronic permittivity, at 0 K, in its magnetic order", "program": "dft", "known_error": "In our tests of this method on magnetic insulators in which HSE06 gave a value, most of them with a U, the electronic permittivity was typically 5% from the measured one (12 crystals, whose mean errors reached 10%), and the static one typically 7% (15, many measured at room temperature, whose mean errors reached 21%)."}, "notes": ["Perturbation theory here doesn't take r²SCAN with spin, so the electronic permittivity is HSE06's, on the same structure.", "The indices and the reflectance, at normal incidence, hold well below the gap and above the vibrations, and the polarisability is by Clausius and Mossotti's relation. A single permittivity is a mean over directions, and the single index and the reflectance follow from the mean electronic permittivity. The principal indices are listed lowest first, and the birefringence is their spread.", "Tensors have x along a and y in the plane of a and b, and a Born tensor is that of the atom at its site's listed position, with a row for each direction of the field. An element's sites are numbered in the structure's order.", "The listed frequencies are harmonic, at Γ and transverse, with each degenerate set given once. Stability away from Γ wasn't calculated.", "The remaining notes are on the crystal's structure and ground state.", "In our tests on five chlorides and bromides, the gap in r²SCAN with a U was up to 1.5 eV too narrow. We have tested no fluoride, whose gap may be several eV too narrow.", "r²SCAN+U can choose the wrong magnetic order, or give one to a crystal that really has none.", "A U can give moments to a compound with one d electron that really has none, as it does the metal SrVO₃, and VO₂, whose ions really pair.", "With a U, an order of the d orbitals can distort a crystal far more than it really does."], "caution": "Some of these results are doubtful; see the notes after them.", "structure": {"cell": {"a": 4.626, "b": 4.646, "c": 4.819, "alpha": 98.12, "beta": 98.09, "gamma": 98.47}, "sites": [["Sr", "1a", 0, 0, 0], ["V", "1h", 0.5, 0.5, 0.5], ["F", "2i", 0.1886, 0.2582, 0.5767], ["F", "2i", 0.2504, 0.5717, 0.1878], ["F", "2i", 0.4251, 0.8165, 0.747]], "relaxed_in": "r²SCAN+U (U = 1 eV on V)", "starting_structure": "a calculated one, made by putting other elements into a structure from the Materials Project or the Crystallography Open Database and relaxing it with the learned potential PET-OMat"}, "values": {"static_permittivity": 12.3, "electronic_permittivity": 2.5, "ionic_permittivity": 9.76, "refractive_index": 1.58, "principal_refractive_indices": [1.561, 1.574, 1.61], "birefringence": 0.049, "reflectance_below_the_gap": 0.051, "electronic_polarisability_Å3_per_formula_unit": 7.97, "static_permittivity_tensor": [[11.9, 1.2, 0.6], [1.2, 12.2, 0.9], [0.6, 0.9, 12.7]], "electronic_permittivity_tensor": [[2.5, 0.06, 0.03], [0.06, 2.49, 0.04], [0.03, 0.04, 2.51]], "born_charges_e": [{"site": "Sr", "mean": 2.71, "tensor": [[2.72, 0.08, -0.02], [-0.03, 2.73, 0.08], [0.07, 0, 2.68]]}, {"site": "V", "mean": 4.3, "tensor": [[4.35, 0.3, 0.16], [0.44, 4.29, 0.12], [0.04, 0.19, 4.26]]}, {"site": "F1", "mean": -1.17, "tensor": [[-1.39, -0.72, 0.18], [-0.71, -1.3, 0.19], [0.21, 0.19, -0.82]]}, {"site": "F2", "mean": -1.17, "tensor": [[-1.11, 0.23, -0.58], [0.2, -0.94, 0.31], [-0.61, 0.29, -1.46]]}, {"site": "F3", "mean": -1.17, "tensor": [[-1.04, 0.31, 0.33], [0.3, -1.27, -0.6], [0.34, -0.57, -1.2]]}], "infrared_active_frequencies_cm-1": [98, 104, 111, 208, 219, 237, 270, 276, 338, 547, 553, 601], "permittivity_that_each_adds": [2.62, 2.31, 3.28, 0.02, 0.01, 0.0, 0.17, 0.11, 0.06, 0.39, 0.41, 0.37], "other_optical_frequencies_cm-1": [69, 136, 145, 255, 261, 300, 467, 496, 631], "highest_polar_longitudinal_frequency_cm-1": 734}, "ground_state": {"method": "r²SCAN+U", "program": "dft", "energy_above_hull_meV_per_atom": 0, "magnetic_order": "ferromagnetic", "kind_of_order_is_decided_in_this_method": false}, "notes_on_the_results": {"notes": ["Of the 9.76 that the ions add to the mean permittivity, 3.28 comes from the vibration at 111 cm⁻¹ (kinetic energy 62% Sr and 35% F), 2.62 from that at 98 cm⁻¹ (65% Sr and 28% F) and 2.31 from that at 104 cm⁻¹ (65% Sr and 27% F). The polar vibrations' mean frequency, weighted by what each adds and taken over inverse squares, is 113 cm⁻¹.", "The lowest optical vibration's kinetic energy is 100% F, and the highest one's 100% F.", "Where the gap without exact exchange is narrow or closed, as it is here, HSE06's electronic permittivity can be far off.", "The structure's symmetry forbids piezoelectricity.", "For comparison, the crystal was relaxed again and calculated wholly in PBEsol, with a U of 2.4 eV on V. Its volume there is 0.7% larger. Its gap on the k-mesh is then 1.33 eV. That gives a mean electronic permittivity of 2.77 and a static one of 16.0, with the lowest vibration at 35 cm⁻¹. That relaxation, and any run in PBEsol with phonons or Berry phases, count in this record's times, but not in its values.", "The remaining notes are on the crystal's structure and ground state.", "The crystal's relaxation moved far from the starting structure.", "The crystal's relaxation began in space group R-3 with 8 atoms in the primitive cell, and didn't keep that symmetry.", "The magnetic order is undecided, since the lowest states are too close to rank with confidence.", "The gap depends on the order: in r²SCAN+U and on the same k-points, another state, with opposed spins and no net moment, has a gap that is 0.11 eV wider."]}, "run_times": {"this_property": ["r²SCAN+U finite-difference Γ-point phonons with their ground state (8 atoms, 250 k-points, spin-polarised): 9.3 min on 16 vCPUs (AMD EPYC).", "r²SCAN+U single point with Berry-phase polarisation, 25 runs (8 atoms, 8×8×8 k-mesh, spin-polarised): 17 to 50 s each on 16 vCPUs, summing to 13 min.", "HSE06 single point (8 atoms, 96 k-points, spin-polarised): 5.4 min on 16 vCPUs (AMD EPYC).", "HSE06 DFPT permittivity and Born charges with their ground state (8 atoms, 96 k-points, further k-points of its own for the field's response, spin-polarised): 4.6 min on 16 vCPUs (AMD EPYC).", "PBEsol+U single point, 4 runs (8 atoms, spin-polarised): from 6 s (54 k-points, light settings) to 16 s (120 k-points) on 4 vCPUs (AMD EPYC), summing to 40 s.", "PBEsol+U search for the lowest filling of the orbitals, 2 runs (8 atoms, 36 k-points, spin-polarised, light settings): 6 to 34 s each on 4 vCPUs (AMD EPYC).", "PBEsol+U relaxation, 2 runs (8 atoms, spin-polarised): 18 s (120 k-points, 9 steps) and 18 s (420 k-points, 2 steps) on 16 vCPUs (AMD EPYC).", "PBEsol+U single point with band energies, 3 runs (8 atoms, 420 k-points, spin-polarised): from 11 s (bands at 15 k-points) to 14 s (bands at 344 k-points) on 16 vCPUs (AMD EPYC), summing to 37 s.", "PBEsol+U DFPT Γ-point phonons, permittivity and Born charges with their ground state (8 atoms, 250 k-points, further k-points of its own for the field's response, spin-polarised): 2.6 min on 16 vCPUs (AMD EPYC).", "Together these used 9.7 vCPU-hours."]}}